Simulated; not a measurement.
{"formula": "NaTlWF6", "space_group": "P-31c", "property": "electric field gradients and quadrupole couplings", "method": {"name": "r²SCAN+U (U = 3 eV on W)", "program": "dft", "known_error": "In our tests on 74 crystals, none a known magnet or with a U, 83 quadrupole couplings lay typically 10% from the measured ones, but small ones can be far off, and in four salts with nearly degenerate d orbitals Fe's Mössbauer splittings were mostly 1.6 to 3 times too large."}, "notes": ["The gradients are for atoms at rest. Vzz is the tensor's principal value of largest size. A coupling is the size of eQVzz/h, for the isotope's tabulated quadrupole moment Q (Stone, IAEA, INDC(NDS)-0833, 2021).", "Spin–orbit coupling is left out, which can move the gradients at and beside Tl and W. In our tests it moved some heavy elements' by next to nothing, and Bi's in Bi₂Se₃ by over half.", "We haven't compared a gradient at Tl and W with measurement, so the known error doesn't cover it.", "The gradients are those of the magnetic state, whose order, uneven filling of the orbitals or slight distortion can give a site a gradient or an asymmetry that the structure's symmetry forbids. Where it makes a site's atoms differ, the largest is given. An NQR line leaves out the hyperfine field of that order, which would split it.", "The remaining notes are on the crystal's structure and ground state.", "The gap in r²SCAN+U may be too narrow, but a U on Mo or W can also open a gap in a crystal that is really a metal.", "The magnetic orders were compared without spin–orbit coupling, which is strong on W, and can change which is lowest.", "r²SCAN+U can choose the wrong magnetic order, or give one to a crystal that really has none."], "caution": "The crystal's structure or ground state is in some doubt; see the notes after the results.", "values": {"sites": {"Na": {"Vzz_1e21_V_per_m2": 0.38, "asymmetry": 0.0, "Vzz_axis": "along c", "isotope": "23Na", "quadrupole_coupling_size_MHz": 0.964, "highest_NQR_line_MHz": 0.482}, "Tl": {"Vzz_1e21_V_per_m2": -4.4, "asymmetry": 0.0}, "W": {"Vzz_1e21_V_per_m2": 39.1, "asymmetry": 0.0}, "F": {"Vzz_1e21_V_per_m2": 8.0, "asymmetry": 0.41}}}, "structure": {"cell": {"a": 5.745, "c": 11.713}, "sites": [["Na", "2c", "1/3", "2/3", 0.25], ["Tl", "2b", 0, 0, 0], ["W", "2d", "2/3", "1/3", 0.25], ["F", "12i", 0.0432, 0.392, 0.653]], "relaxed_in": "r²SCAN+U (U = 3 eV on W)", "starting_structure": "a calculated one from the Alexandria database"}, "ground_state": {"method": "r²SCAN+U", "program": "dft", "energy_above_hull_meV_per_atom": 31, "magnetic_order": "ferromagnetic", "kind_of_order_is_decided_in_this_method": false}, "notes_on_the_results": {"notes": ["The remaining notes are on the crystal's structure and ground state.", "The magnetic order is undecided, since the lowest states are too close to rank with confidence.", "The gap depends on the order: in r²SCAN+U and on the same k-points, another state, with opposed spins and no net moment, has a gap that is 0.13 eV wider.", "The electrons with a U may settle in several states, and this is the lowest that a search found in this cell."]}, "run_times": {"this_property": ["r²SCAN+U single point with electric field gradients (18 atoms, 150 k-points, spin-polarised): 23 s on 16 vCPUs (Intel Xeon)."]}}